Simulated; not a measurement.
{"formula": "Zn2GeAs3", "space_group": "Cc", "property": "band gap", "method": {"name": "HSE06, without phonons or spin–orbit coupling", "program": "dft", "known_error": "In our tests HSE06 closed several narrow gaps, of up to 0.3 eV, and an optical one of 0.75 eV. A zero can also be false where the real crystal has a lower symmetry."}, "values": {"band_gap_eV": 0.0}, "structure": {"cell": {"a": 6.929, "b": 12.002, "c": 6.826, "beta": 109.23}, "sites": [["Zn", "4a", 0, 0.0828, 0], ["Zn", "4a", 0.0071, 0.2507, 0.5], ["Ge", "4a", 0.0109, 0.4163, 0.0059], ["As", "4a", 0.3761, 0.083, 0.125], ["As", "4a", 0.3795, 0.2491, 0.6216], ["As", "4a", 0.3806, 0.4151, 0.1223]], "relaxed_in": "r²SCAN", "starting_structure": "a calculated one from the Alexandria database"}, "ground_state": {"method": "r²SCAN", "program": "dft", "energy_above_hull_meV_per_atom": 60, "band_gap_eV": 0.0, "magnetic_order": "none"}, "run_times": {"this_property": ["HSE06 single point with band energies (12 atoms, 4×4×4 k-mesh, bands at 5 k-points): 3.8 min on 16 vCPUs (AMD EPYC)."]}}